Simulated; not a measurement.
{"formula": "MgGeN2", "space_group": "Cm", "property": "point defect", "of": {"defect": "Ge vacancy", "site": ["Ge", "2a", 0.7463, 0, 0.2661]}, "method": {"name": "HSE06 supercell at one k-point, with the atoms held where r²SCAN left them after a search in PBEsol, and corrected for its size", "program": "VASP 6.6.1, with our DFT code for the band gap and the permittivities, and pydefect 0.10.1 for the correction"}, "notes": ["The remaining notes are on the crystal's structure and ground state.", "The gap in r²SCAN is typically 20 to 30% too narrow, by our tests."], "caution": "Some of these results are doubtful; see the notes after them.", "values": {"host_band_gap_eV": 2.76, "stable_charges": null, "transition_levels": [{"charges": "+2/+1", "above_valence_band_eV": 0.21, "below_conduction_band_eV": 2.54}, {"charges": "+1/0", "above_valence_band_eV": 0.48, "below_conduction_band_eV": 2.28}, {"charges": "0/-1", "above_valence_band_eV": 1.86, "below_conduction_band_eV": 0.9}, {"charges": "-1/-3", "above_valence_band_eV": null, "below_conduction_band_eV": null}]}, "structure": {"cell": {"a": 10.547, "b": 3.149, "c": 5.738, "beta": 98.56}, "sites": [["Mg", "2a", 0, 0, 0], ["Mg", "2a", 0.2491, 0, 0.7536], ["Ge", "2a", 0.4955, 0, 0.5144], ["Ge", "2a", 0.7463, 0, 0.2661], ["N", "2a", 0.2004, 0, 0.0944], ["N", "2a", 0.4428, 0, 0.7956], ["N", "2a", 0.6728, 0, 0.5405], ["N", "2a", 0.9296, 0, 0.3325]], "relaxed_in": "r²SCAN", "starting_structure": "a calculated one from the Alexandria database"}, "ground_state": {"method": "r²SCAN", "program": "our DFT code", "energy_above_hull_meV_per_atom": 99, "magnetic_order": "none"}, "notes_on_the_results": {"notes": ["Charges from +2 to −4 were calculated, in a supercell of 80 atoms whose images lie 10.5 Å apart. There, at one mean-value k-point, away from Γ, VASP relaxed 54 defect structures with PBEsol, and then, with r²SCAN, the best at each charge that the defect held. A relaxation stops, often at its first step in the second functional, once it is predicted to gain under 4 meV more in the first or 8 meV in the second, and that gain is counted. One that runs out of steps may have up to 50 meV left. The size correction (after Kumagai and Oba) uses a static permittivity of 7.8 to 10.1 by axis. Of two sites it is on the one that is lowest at a charge of −4, by 1.01 eV in PBEsol. Its other charges were started only there, and on another site its levels may differ.", "VASP then ran HSE06 on seven of the defect's structures and on the perfect cell, with the atoms held. Those are the states that were stable in r²SCAN or might become so, and the hybrid hasn't tested any other charge. The valence-band top is the perfect cell's highest level, moved by r²SCAN's step from its k-point to the true top, and the gap of 2.8 eV is HSE06's by our DFT code.", "A hybrid can put a charge's structures and spins in another order than r²SCAN does, and tends to favour bonds between anions. So any other one that r²SCAN had relaxed was to be repeated too, if by r²SCAN's differences of energy it would come within 0.2 eV of being stable in HSE06, or within 0.8 eV where it has more such bonds than r²SCAN's choice. That added two runs, at a charge of +1 and 0, but none of them changes the stable states.", "The level (+2/+1) lies 0.21 eV above the valence-band top and 2.54 eV below the conduction-band bottom. (+1/0) lies 0.48 eV above the valence-band top and 2.28 eV below the conduction-band bottom. (0/−1) lies 1.86 eV above the valence-band top and 0.90 eV below the conduction-band bottom.", "At a charge of −3, with one unpaired electron and 76% of the atoms' spin on one N, its 4 nearest N (at first 1.86 to 1.91 Å away) move about 0.25 Å outwards. At a charge of −1, with one unpaired electron and 63% of the atoms' spin on one N, one N atom nearby moves 2.2 Å, into the empty site, and then has 2 N at 1.43 Å. At a charge of 0, one N atom nearby moves 2.3 Å, into the empty site, and then has 2 N at 1.34 Å. At a charge of +1, with one unpaired electron and 53% of the atoms' spin on one Ge and one N, one N atom nearby moves 2.3 Å, into the empty site, and then has 2 N at 1.34 Å. At a charge of +2, one N atom nearby moves 2.4 Å, into the empty site, and then has 3 N at 1.35 to 1.41 Å.", "At a charge of +2, HSE06 leaves a force of 1.5 eV/Å, net of any in the perfect cell, on an atom, so that state might gain up to some tenths of an eV by relaxing.", "At a charge of −2 or above, the vacancy's holes can bond the anions around it in many ways. So further starting structures brought those anions together, or moved one towards the empty site. The most promising new structures, if any, were also relaxed in r²SCAN, and count where it finds them clearly lower. A still lower one isn't ruled out. That near the valence-band top, and at so high a charge, (+2/+1) may not lie in the gap at all, given the error of the correction for the cell's size.", "At a charge of +2 it has in effect become N on Ge's site beside a vacancy of N. No barrier to that change was calculated, so a plain vacancy may persist, with other levels. Only the nearest neighbours are listed, so longer bonds may be left out.", "The closed shell at a charge of −4 didn't come out stable, but may be, since in r²SCAN the size correction and the valence-band top's move to HSE06's come to over two thirds of its level's height.", "The study in r²SCAN has these doubts, which the hybrid hasn't tested. With the Fermi level at the conduction-band bottom, Mg on Ge's site and a distant vacancy of Mg together cost 2.8 eV less, so there this vacancy may turn into such a pair.", "In the study in r²SCAN, the last hole at a charge of +2 is bound hardly more deeply, if at all, than one that traps itself in the perfect crystal, which gains 0.17 eV with its self-interaction avoided. So it may belong or pass to the host, and that charge may not be stable. HSE06 often makes so wide a gap too narrow, by a few tenths of an eV or, in the widest, by over 2 eV, so levels may lie further from one edge or both than is given, and one just inside the true gap may be missed.", "Separate calculations, on this crystal or similar ones, suggest that, at a charge of −2, −3 or −4, the vacancy may have a lower structure than this search found, in which an atom of another element has left its own site for the empty one. So the values that this is estimated to change most aren't given, and others may be off by some tenths of an eV. The other values and notes are for the structures that were found, which may persist behind a barrier that wasn't calculated.", "The remaining notes are on the crystal's structure and ground state.", "The crystal lies 99 meV per atom above another structure of this formula, one from the Materials Project in space group Pna2_1."], "on_the_method": {"known_error": "This sort of defect wasn't checked systematically, but donors' levels deeper than 0.1 eV were 0.3 eV from measured ones on average, and anion vacancies' 0.5 eV."}}, "run_times": {"this_property": ["Our DFT code, r²SCAN single point (8 atoms, 96 k-points): 9 s on 4 vCPUs (Intel Xeon).", "Our DFT code, HSE06 single point with band energies (8 atoms, 96 k-points, bands at 2 k-points): 14 min on 16 vCPUs (Intel Xeon).", "Our DFT code, r²SCAN single point with band energies (8 atoms, 225 k-points, bands at 4 k-points): 12 s on 4 vCPUs (Intel Xeon).", "Our DFT code, r²SCAN DFPT Γ-point phonons, permittivity and Born charges with their ground state (8 atoms, 160 k-points, further k-points of its own for the field's response): 42 s on 16 vCPUs (Intel Xeon).", "pydefect, finite-size charge corrections, 59 runs: 2 to 4 s each on 4 vCPUs, summing to 2.1 min.", "Its runs, timed or not, include those on the perfect crystal, and the semilocal search for the defect's structures."]}}